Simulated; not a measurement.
{"film": "amorphous In–Ga oxide (In:Ga = 1:1)", "defect": "one added H", "series": "Added H atoms in amorphous In–Ga oxide (In:Ga = 1:1), from site to site", "method": "Plane-wave PAW DFT in our DFT code, at the one k-point (¼, ¼, ¼) and at the film's own fixed lattice. r²SCAN found the structures, with the middle of a smooth cutoff at 330 eV in the searches and then at 540 eV. HSE06, DD-PBE0 and HISS are single points at those structures, at 510 eV. DD-PBE0 has 1/ε∞ = 0.275 of exact exchange, by the film's calculated ε∞, and HISS is a double range-separated hybrid. An even number of electrons was relaxed without spin, and then tested for a lower magnetic state in r²SCAN, but in the hybrids only at saddles with a narrow gap. \"HSE06, relaxed\" is no single point, but has each structure converged again in HSE06. At each charge DFT relaxed starting structures about the site, and for a full shell that stayed there a learned potential proposed more. The lowest form at the site was taken, which needn't be the lowest in the cell. Where hops were searched, it then settled, step by step, into any lower minimum that it reaches with its electrons kept, either over less than 0.2 eV or, if that minimum is no hop away, by a way no higher than its lowest hop. Values are for the settled form unless they say otherwise. H was searched throughout one sphere, of radius 3.5 Å about an O, so its forms lie at different places. At +1 it's a hydroxyl. At −1 it was searched as H⁻ on metal, and separately as a hydroxyl beside two electrons that metals trap within 4.2 Å of the H, and a level takes the lower of those in each method unless it says otherwise. That second search mostly began by drawing two metals together as the O between them made way. It had no learned potential, hops or settling, so how fast its form arises is unknown, and charge 0 wasn't started from it. A hop moves an O or H by over 1.5 Å to another site, or changes what an H is bonded to. It keeps any trapped electrons at every minimum and saddle on its way, and in r²SCAN has a barrier back of at least 0.15 eV. Its barrier is r²SCAN's highest saddle over the start, with no zero-point energy or correction for images. Where it has several, those within 0.1 eV of that one were tested too, and some lower ones, as where its prefactor is large. Its rate adds the waiting time over any of them that lengthens the wait by a quarter or more in some method. An untested one may still be the slowest. A rate is along that one way, and counts no time in any minimum but the start. A hop's end may fall further. A single hop may be undone, so these aren't the activation energies of diffusion. Climbing-image nudged elastic bands (NEBs) ran towards the likeliest neighbouring minima. A saddle was sought at each hump, and any that converged was relaxed down both sides, until saddles, or NEBs with no hump, joined the two ends, or a few rounds had run. The lowest hops found are given, with each sort of end in turn. Rates are from harmonic transition-state theory with quantum modes and no thermal expansion, times Skodje and Truhlar's tunnelling factor for a parabolic barrier. A prefactor is one saddle's rate divided by exp(−barrier/kT), so it includes the zero-point energy, which the barrier leaves out. Every method's rate has r²SCAN's prefactor, in which any other mode within 15 cm⁻¹ of zero counts as 15. The modes are the whole cell's, at the lower cutoff. Structures and charges are r²SCAN's. In, Ga and Zn count as bonded to O within 2.65, 2.35 and 2.5 Å, and to H within 2.45, 2.2 and 2.25. A bond to O is broken or made if it passes that by 0.15 Å on both sides. Coordinates are in Å from the O, the vacant site, the H or the middle of two H.", "film's_making": "The film is modelled by 8 cubic, periodic and stoichiometric cells of 180 atoms, with no surface and no hydrogen of their own. A learned potential cooled each from a melt, at 10 K/ps from 1,900 to 700 K, at no pressure. r²SCAN relaxed the cells to zero pressure, though a cube keeps a shear stress of about 1 GPa, and aged them: it put a vacancy (neutral, and +2) or a proton at each O, or a hydride beside each metal atom, relaxed, undid that and relaxed again, and kept any form that was over 0.04 eV lower with no O–O or metal–metal bond. A wider search can still find lower ones. A sputtered or ALD film isn't made so, and its structure may differ.", "known_errors": "At 34 sites r²SCAN's search was repeated with twice the effort and another seed. Of their 50 lowest barriers, 37 stayed within 0.05 eV. The rest moved by a median of 24%, and three several-fold, mostly as the defect began in another form. At the full cutoff and with opposite finite differences, 12 hops' r²SCAN prefactors moved by 0.08 of a decade (root mean square; 20%), but the harmonic approximation itself wasn't tested. Converged again in cells eight times as large, in r²SCAN at the lower cutoff, 61 barriers moved by 0.10 eV (root mean square; 12% of their mean), and most where the defect rearranges the film widely. Nine more had saddles whose filled level lay over r²SCAN's conduction edge or within 0.3 eV of it, and at least four of those ionised. Even with their electrons kept at the defect, the nine fell by 25% on average (17% in HSE06 at those structures), and two by over 75%. At the same structures, 31 r²SCAN barriers differed in VASP by 0.05 eV (root mean square; 6%). Against the RPA at the same structures, 36 barriers of defects with H were on average 12% lower in r²SCAN, and 7 to 8% in HSE06 and DD-PBE0, while HISS's scattered by 12%. For 24 of bare vacancies, the root mean square difference was 5% in HSE06 and DD-PBE0, 10% in r²SCAN and 14% in HISS. ", "lab_check": "We found no measurement of single hops in a film, or of H⁻'s, so only H⁺'s long-range diffusion was tested. For H⁺ in crystalline In₂O₃, HSE06's diffusivity at 450 °C was 6 times the measured one, within our bar of 30 times, but its activation energy was 44% (0.21 eV) too high, which misses our bar of 25%. In amorphous InGaZnO₄, HSE06's diffusivity (a geometric mean of eight cells) was off from four measured ones by a factor of 12 (from the logarithms' root mean square), within the bar of 30, being about 12 times too low at 100 °C and 19 times too high at 400. Its activation energy was 54% (0.44 eV) over the slope through those four, which misses the bar of 25%, and the other methods' were 46 to 68% over. The search was widened after the first comparison, in which HSE06 had a factor of 14 and 61%. The four are from one study, by way of a later paper's figure, of films rich in H whose ratio we took to be 1:1:1, and don't lie on one line: deuterium's slope up to 200 °C is 0.89 eV, and H's from 300 °C is 1.29. In crystalline ZnO, where we set no bar as measured slopes disagree, HSE06's diffusivity at 300 °C was about 85 times two measured ones, which traps may lower. Models of films' anneals and transistors' drift that were built on like calculations have missed their tests against measurements.", "cell": {"atoms": "In36 Ga36 O108", "side_Å": 13.23, "film's_density_g/cm³": 6.02}, "site": "cell 6, site 122, an O that was chosen at random, apart from its cell's others", "charges": [{"charge": "+1", "start": {"hydrogen_is": "a hydroxyl", "hydrogen": [{"nearest_O_Å": 0.979, "next_O_Å": 2.12, "between_those_O_Å": 3.04, "nearest_O's_metals": "Ga at 2.15 Å (5 O), In at 2.16 Å (5 O), In at 2.35 Å (6 O)", "Bader_charge_e": 0.61}]}, "search": "17 relaxations at neighbouring places, 31 NEBs and 37 saddles", "hops": [{"hop": "the proton moves to another O", "saddles_on_the_way": 1, "H_moves_Å": [1.43], "film's_change": {"furthest_move": "O by 0.69 Å", "move_over_0.5_Å": "1 O", "bonds_broken": "1 Ga–O"}, "saddle": {"its_unstable_mode_moves_most": "H", "hydrogen": [{"nearest_O_Å": 1.211, "next_O_Å": 1.27, "between_those_O_Å": 2.4, "nearest_O's_metals": "In at 2.11 Å (5 O), In at 2.18 Å (6 O), In at 2.23 Å (6 O)", "Bader_charge_e": 0.61}], "atoms_within_3.5_Å_of_the_moving_H_xyz": "H 0.00 0.00 0.00; O 1.11 0.38 0.31; O -1.24 -0.09 0.24; In -0.34 1.36 1.70; O -0.07 -0.80 2.47; O 0.99 0.07 -2.54; Ga -1.58 -1.53 1.62; In 1.93 -1.19 1.59; O -0.86 2.67 -0.08; In -2.36 1.28 -0.90; In 2.56 0.79 -1.16; O 0.18 -2.64 -1.59; Ga 1.43 -1.71 -2.56; O 1.04 -3.07 1.09", "imaginary_wavenumber_cm⁻¹": 1092}, "end": {"hydrogen_is": "a hydroxyl", "hydrogen": [{"nearest_O_Å": 0.986, "next_O_Å": 1.94, "between_those_O_Å": 2.65, "nearest_O's_metals": "In at 2.14 Å (5 O), In at 2.25 Å (6 O), In at 2.30 Å (6 O)", "Bader_charge_e": 0.62}]}, "end_over_the_start_eV": {"r²SCAN": 0.45, "HSE06": 0.53, "DD-PBE0": 0.54, "HISS": 0.62, "HSE06, relaxed": 0.53}, "barrier_eV": {"r²SCAN": 0.67, "HSE06": 0.77, "DD-PBE0": 0.8, "HISS": 0.92, "HSE06, relaxed": 0.77}, "barrier's_range_across_methods": {"eV": 0.25, "percent_of_their_mean": 32}, "zero-point_change_eV": -0.14, "rates": {"100 °C": {"prefactor_THz": 190.0, "log10_of_the_rate_per_second": {"r²SCAN": 5.2, "HSE06": 3.9, "DD-PBE0": 3.5, "HISS": 1.8, "HSE06, relaxed": 3.8}, "range_in_decades": 3.4, "H's_rate_over_D's": 4.2}, "250 °C": {"prefactor_THz": 49.0, "log10_of_the_rate_per_second": {"r²SCAN": 7.2, "HSE06": 6.3, "DD-PBE0": 6.0, "HISS": 4.8, "HSE06, relaxed": 6.2}, "range_in_decades": 2.4, "H's_rate_over_D's": 2.9}, "400 °C": {"prefactor_THz": 25.0, "log10_of_the_rate_per_second": {"r²SCAN": 8.4, "HSE06": 7.6, "DD-PBE0": 7.4, "HISS": 6.5, "HSE06, relaxed": 7.6}, "range_in_decades": 1.9, "H's_rate_over_D's": 2.3}}}, {"hop": "the proton moves to another O", "saddles_on_the_way": 2, "H_moves_Å": [1.76], "film's_change": {"furthest_move": "O by 0.39 Å"}, "saddle": {"its_unstable_mode_moves_most": "H", "hydrogen": [{"nearest_O_Å": 1.22, "next_O_Å": 1.23, "between_those_O_Å": 2.32, "nearest_O's_metals": "Ga at 1.83 Å (4 O), Ga at 1.90 Å (5 O)", "Bader_charge_e": 0.62}], "atoms_within_3.5_Å_of_the_moving_H_xyz": "H 0.00 0.00 0.00; O -0.19 -1.18 0.24; O 0.83 0.78 -0.46; Ga 1.52 -1.16 -0.59; Ga -1.49 -2.31 -0.37; Ga 0.63 2.23 -1.67; O 2.76 -0.52 0.63; O -1.66 0.76 2.39; In 2.39 1.59 0.95; O 1.32 -1.48 -2.42; O -1.23 2.55 -1.52; O 1.28 1.62 2.71; O -0.85 0.29 -3.30", "imaginary_wavenumber_cm⁻¹": 1106}, "end": {"hydrogen_is": "a hydroxyl", "hydrogen": [{"nearest_O_Å": 0.97, "next_O_Å": 2.57, "between_those_O_Å": 2.78, "nearest_O's_metals": "Ga at 1.97 Å (5 O), Ga at 1.98 Å (5 O)", "Bader_charge_e": 0.59}]}, "end_over_the_start_eV": {"r²SCAN": 0.39, "HSE06": 0.47, "DD-PBE0": 0.49, "HISS": 0.6, "HSE06, relaxed": 0.47}, "barrier_eV": {"r²SCAN": 0.9, "HSE06": 0.97, "DD-PBE0": 1.0, "HISS": 1.14, "HSE06, relaxed": 0.97}, "barrier's_range_across_methods": {"eV": 0.24, "percent_of_their_mean": 24}, "zero-point_change_eV": -0.13, "rates": {"100 °C": {"prefactor_THz": 91.0, "log10_of_the_rate_per_second": {"r²SCAN": 1.8, "HSE06": 0.9, "DD-PBE0": 0.5, "HISS": -1.4, "HSE06, relaxed": 0.9}, "range_in_decades": 3.2, "H's_rate_over_D's": 5.6}, "250 °C": {"prefactor_THz": 19.0, "log10_of_the_rate_per_second": {"r²SCAN": 4.6, "HSE06": 4.0, "DD-PBE0": 3.7, "HISS": 2.3, "HSE06, relaxed": 3.9}, "range_in_decades": 2.3, "H's_rate_over_D's": 3.2}, "400 °C": {"prefactor_THz": 9.3, "log10_of_the_rate_per_second": {"r²SCAN": 6.2, "HSE06": 5.7, "DD-PBE0": 5.5, "HISS": 4.4, "HSE06, relaxed": 5.7}, "range_in_decades": 1.8, "H's_rate_over_D's": 2.5}}}, {"hop": "the proton moves to another O", "saddles_on_the_way": 1, "H_moves_Å": [2.88], "film's_change": {"furthest_move": "O by 0.35 Å"}, "saddle": {"its_unstable_mode_moves_most": "H", "hydrogen": [{"nearest_O_Å": 1.188, "next_O_Å": 1.31, "between_those_O_Å": 2.47, "nearest_O's_metals": "Ga at 1.91 Å (4 O), Ga at 1.96 Å (4 O), In at 2.49 Å (6 O)", "Bader_charge_e": 0.6}], "atoms_within_3.5_Å_of_the_moving_H_xyz": "H 0.00 0.00 0.00; O -1.14 -0.33 -0.06; O 1.13 0.59 0.28; Ga -1.44 0.76 1.53; Ga 1.29 -0.77 1.71; In 0.48 2.20 -0.90; O 1.07 -2.18 0.49; Ga -1.43 -1.11 -1.77; O -0.35 1.03 -2.40; O -0.15 0.05 2.66; O -1.03 2.38 0.71; O -0.18 -2.06 -2.72", "imaginary_wavenumber_cm⁻¹": 959}, "end": {"hydrogen_is": "a hydroxyl", "hydrogen": [{"nearest_O_Å": 1.012, "next_O_Å": 1.67, "between_those_O_Å": 2.68, "nearest_O's_metals": "Ga at 1.97 Å (4 O), Ga at 2.02 Å (4 O), In at 2.38 Å (6 O)", "Bader_charge_e": 0.63}]}, "end_over_the_start_eV": {"r²SCAN": 0.55, "HSE06": 0.62, "DD-PBE0": 0.64, "HISS": 0.77, "HSE06, relaxed": 0.62}, "barrier_eV": {"r²SCAN": 1.06, "HSE06": 1.16, "DD-PBE0": 1.19, "HISS": 1.35, "HSE06, relaxed": 1.16}, "barrier's_range_across_methods": {"eV": 0.29, "percent_of_their_mean": 25}, "zero-point_change_eV": -0.14, "rates": {"100 °C": {"prefactor_THz": 240.0, "log10_of_the_rate_per_second": {"r²SCAN": 0.1, "HSE06": -1.3, "DD-PBE0": -1.7, "HISS": -3.9, "HSE06, relaxed": -1.3}, "range_in_decades": 4.0, "H's_rate_over_D's": 4.6}, "250 °C": {"prefactor_THz": 54.0, "log10_of_the_rate_per_second": {"r²SCAN": 3.5, "HSE06": 2.6, "DD-PBE0": 2.3, "HISS": 0.7, "HSE06, relaxed": 2.5}, "range_in_decades": 2.8, "H's_rate_over_D's": 2.9}, "400 °C": {"prefactor_THz": 26.0, "log10_of_the_rate_per_second": {"r²SCAN": 5.5, "HSE06": 4.8, "DD-PBE0": 4.5, "HISS": 3.3, "HSE06, relaxed": 4.7}, "range_in_decades": 2.2, "H's_rate_over_D's": 2.3}}}]}, {"charge": "−1", "start": {"hydrogen_is": "H on metal", "hydrogen": [{"nearest_O_Å": 2.542, "its_metals": "In at 1.77 Å (5 O), In at 2.15 Å (6 O)", "Bader_charge_e": -0.42}]}, "search": "22 relaxations at neighbouring places, 12 NEBs and 20 saddles", "ionising": "It can give electrons to the conduction band, as it becomes a hydroxyl. In r²SCAN the lowest such way found has its top 1.09 eV over the start. That is only an upper bound, and has no rate, since the band lies well over its true edge at this k-point. That way is lower than any hop that was found at this charge, so in r²SCAN it would probably ionise first.", "hops": [{"hop": "H moves among the metals", "saddles_on_the_way": 1, "H_moves_Å": [3.97], "film's_change": {"furthest_move": "O by 1.10 Å", "move_over_0.5_Å": "2 O and 1 Ga", "bonds_broken": "1 In–O and 2 Ga–O", "bonds_made": "2 In–O and 1 Ga–O"}, "saddle": {"its_unstable_mode_moves_most": "H", "hydrogen": [{"nearest_O_Å": 2.205, "its_metals": "In at 1.91 Å (5 O), In at 2.02 Å (5 O)", "Bader_charge_e": -0.37}], "atoms_within_3.5_Å_of_the_moving_H_xyz": "H 0.00 0.00 0.00; In -1.54 0.96 -0.60; In 0.18 -2.00 -0.20; O -1.42 -1.19 -1.20; O 0.36 2.17 -0.58; O 1.68 -1.21 1.01; O -0.41 0.54 2.28; Ga 1.35 -0.03 2.41; O -2.58 1.16 1.26; O -0.65 -2.29 2.16; In -2.18 -0.81 2.22; Ga 1.08 2.23 -2.24", "imaginary_wavenumber_cm⁻¹": 221}, "end": {"hydrogen_is": "H on metal", "hydrogen": [{"nearest_O_Å": 2.509, "its_metals": "In at 1.88 Å (4 O), In at 1.98 Å (5 O)", "Bader_charge_e": -0.46}]}, "end_over_the_start_eV": {"r²SCAN": 0.0, "HSE06": 0.01, "DD-PBE0": 0.0, "HISS": -0.03, "HSE06, relaxed": 0.02}, "barrier_eV": {"r²SCAN": 1.78, "HSE06": 1.77, "DD-PBE0": 1.78, "HISS": 1.85, "HSE06, relaxed": 1.73}, "barrier's_range_across_methods": {"eV": 0.12, "percent_of_their_mean": 7}, "zero-point_change_eV": -0.03, "rates": {"100 °C": {"prefactor_THz": 23.0, "log10_of_the_rate_per_second": {"HSE06": -10.5, "DD-PBE0": -10.7, "HISS": -11.6, "HSE06, relaxed": -9.9}, "range_in_decades": 1.6, "H's_rate_over_D's": 1.3}, "250 °C": {"prefactor_THz": 22.0, "log10_of_the_rate_per_second": {"HSE06": -3.7, "DD-PBE0": -3.8, "HISS": -4.4, "HSE06, relaxed": -3.3}, "range_in_decades": 1.2, "H's_rate_over_D's": 1.3}, "400 °C": {"prefactor_THz": 21.0, "log10_of_the_rate_per_second": {"HSE06": 0.1, "DD-PBE0": 0.0, "HISS": -0.5, "HSE06, relaxed": 0.4}, "range_in_decades": 0.9, "H's_rate_over_D's": 1.2}}, "notes": ["At the saddle, in r²SCAN, the highest filled level lies over the conduction edge or within 0.3 eV of it, so in a larger cell the band may take its electrons."]}]}], "note_on_the_runs": "A run of rough relaxations has up to four, with the time of all and the steps of the longest.", "run_times": ["rough r²SCAN relaxations of a search, in our DFT code, 11 runs (181 atoms): 108 to 774 s each on 8 vCPUs (AMD EPYC, Intel Xeon).", "rough r²SCAN bands, with their saddles and descents, in our DFT code, 43 runs (181 atoms): 188 to 3,915 s each on 8 vCPUs (AMD EPYC, Intel Xeon).", "r²SCAN saddle search and single point, in our DFT code, 5 runs (181 atoms): 318 to 404 s each on 8 vCPUs (AMD EPYC).", "single points in HSE06, DD-PBE0, HISS, with the search for lower states, in our DFT code, 6 runs (181 atoms): 38 to 44 s each on one H200.", "HSE06 saddle search and single point, in our DFT code, 4 runs (181 atoms): 30 to 74 s each on one H200.", "r²SCAN relaxation and single point, in our DFT code, 4 runs (181 atoms): 284 to 358 s each on 8 vCPUs (AMD EPYC).", "HSE06 relaxation and single point, in our DFT code, 4 runs (181 atoms): 21 to 27 s each on one H200.", "the whole cell's rough r²SCAN force constants, by finite differences, in our DFT code, 6 runs (181 atoms): 191 to 208 s each on one H200.", "single points in HSE06, DD-PBE0, HISS, with the search for lower states, in our DFT code, 2 runs (181 atoms): 47 to 103 s each on one H100."]}